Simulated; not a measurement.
{"formula": "EuMg5As4", "space_group": "P-3m1", "property": "Mössbauer parameters", "of": {"nucleus": "151Eu"}, "method": {"name": "r²SCAN", "program": "dft", "known_error": "In our tests its isomer shifts missed 26 measured ones by 1.3 mm/s on average, of a range of 14."}, "notes": ["The parameters are for atoms at rest. Velocities are for the γ ray of 21.54 keV. The coupling is eQVzz, for the ground level's tabulated quadrupole moment Q of +903 mb (Stone, IAEA, INDC(NDS)-0833, 2021).", "The isomer shift is against EuF₃, from the density at the nucleus by a straight line that is fitted to the measured shifts of 26 sites. It spreads the shifts of Eu(II) about half as widely again as they are measured. For Eu(III) it has held only in oxides and a fluoride. Beside Cl and Br, r²SCAN left that ion partly divalent, and its shift 4 mm/s too low. We haven't compared this nucleus's calculated couplings with measured ones.", "Spin–orbit coupling is left out, which can move the gradients at and beside Eu. In our tests it moved some heavy elements' by next to nothing, and Bi's in Bi₂Se₃ by over half.", "The gradients are those of the magnetic state, whose order, uneven filling of the orbitals or slight distortion can give a site a gradient or an asymmetry that the structure's symmetry forbids.", "In a metal, Eu that is really trivalent or of intermediate valence can come out too nearly divalent, with a shift that is several mm/s too low.", "The remaining notes are on the crystal's structure and ground state.", "r²SCAN can make the volume of a compound of divalent Eu 5% too small.", "r²SCAN can choose the wrong magnetic order in a metal."], "caution": "The crystal's structure or ground state is in some doubt; see the notes after the results.", "structure": {"cell": {"a": 4.326, "c": 14.002}, "sites": [["Eu", "1a", 0, 0, 0], ["Mg", "1b", 0, 0, 0.5], ["Mg", "2d", "1/3", "2/3", 0.1934], ["Mg", "2d", "1/3", "2/3", 0.6699], ["As", "2d", "1/3", "2/3", 0.3887], ["As", "2d", "1/3", "2/3", 0.8653]], "relaxed_in": "r²SCAN", "starting_structure": "a calculated one, made by putting other elements into a structure from the Materials Project or the Crystallography Open Database and relaxing it with the learned potential PET-OMat"}, "values": {"sites": {"Eu": {"isomer_shift_mm_per_s": -11.2, "quadrupole_coupling_mm_per_s": -2.06, "Vzz_1e21_V_per_m2": -1.64, "asymmetry": 0, "Vzz_axis": "along c"}}}, "ground_state": {"method": "r²SCAN", "program": "dft", "energy_above_hull_meV_per_atom": 19, "magnetic_order": "ferromagnetic", "kind_of_order_is_decided_in_this_method": false}, "notes_on_the_results": {"notes": ["No hyperfine field is given, since in our tests at Eu and Gd its contact part was 3 to 8 times the whole measured field.", "The remaining notes are on the crystal's structure and ground state.", "The magnetic order is undecided, since the lowest states are too close to rank with confidence.", "r²SCAN puts europium's filled 4f states too high, which often closes a gap, and then makes its magnetic order unreliable. In that functional the crystal's electrons nearly fill whole bands, so the real one may well be a semiconductor."]}, "run_times": {"this_property": ["r²SCAN single point with electric field gradients, 2 runs (10 atoms, spin-polarised): 49 s (900 k-points) and 99 s (2,166 k-points) on 16 vCPUs (Intel Xeon)."]}}